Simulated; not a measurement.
{"formula": "Ba2HfS4", "space_group": "Pnma", "property": "orbital make-up of the electronic states", "method": {"name": "r²SCAN+rVV10, with Löwdin's projections of the states", "program": "our DFT code", "known_error": "In our tests on 61 crystals, our DFT code and VASP agreed within 0.05 eV on a centre and 1 point on a share nine times in ten, but another choice of orbitals often changes a share by 10 to 60% of itself, and typically moves a centre by 0.1 eV, or by 0.3 for an early metal's d and 0.7 for a metal's p."}, "notes": ["Our DFT code projects the states on free atoms' orbitals, made orthogonal by Löwdin's method, and our own script averages over energy, so counts and shares are approximate.", "A shell's centre is the mean energy of the middle 80% of its filled states, over all its element's atoms, and its marks are the means around their 10% and 90% points. Its count includes its share of the bonds, so a formally empty shell has one too.", "Energies are from the valence-band top, and states are counted down to −17 eV. A shell may have gaps between its marks, so its centre is a mean and needn't be a level. Weight in a distant band can pull a mark far out, and the centre too.", "The shares of the highest filled and the lowest empty state are means over any states that are degenerate with them. Those within 0.3 eV can differ, since a flatter band nearby can outweigh that state.", "The rest of the states lies in shells that aren't named, such as most elements' outer s, or in no orbital, as between the atoms. Most metals' empty p shells aren't projected on, so their neighbours' counts and shares take in part of that weight.", "The empty d shell of Ba is projected on for the shares, and not for the counts.", "The d shell of Ba is wide enough to take in part of the neighbours' states, so its weight in the filled states can be too high.", "These states are calculated without spin–orbit coupling, which would split Ba 5p and Hf 5d.", "The remaining notes are on the crystal's structure and ground state.", "The gap in r²SCAN+rVV10 is typically 20 to 30% too narrow, by our tests."], "values": {"filled_shells": {"Ba 5p": {"electrons_per_atom": 6.0, "centre_eV": -12.1, "lower_mark_eV": -12.7, "upper_mark_eV": -10.9}, "Hf 5d": {"electrons_per_atom": 2.9, "centre_eV": null, "lower_mark_eV": null, "upper_mark_eV": -1.1}, "S 3p": {"electrons_per_atom": 5.0, "centre_eV": -1.52, "lower_mark_eV": -2.7, "upper_mark_eV": -0.4}}, "shares_within_0.3_eV_of_the_valence_band_top_percent": {"S 3p": 91, "Ba 5d": 5, "Hf 5d": 2, "the rest": 2}, "shares_within_0.3_eV_of_the_conduction_band_bottom_percent": {"Ba 5d": 45, "Hf 5d": 33, "S 3p": 7, "the rest": 16}, "shares_of_the_highest_filled_state_percent": {"S 3p": 95, "Ba 5d": 2, "Hf 5d": 1, "the rest": 2}, "shares_of_the_lowest_empty_state_percent": {"Ba 5d": 49, "Hf 5d": 30, "S 3p": 4, "the rest": 17}}, "structure": {"cell": {"a": 9.15, "b": 7.03, "c": 12.709}, "sites": [["Ba", "4c", 0.0218, 0.25, 0.1795], ["Ba", "4c", 0.375, 0.25, 0.931], ["Hf", "4c", 0.2807, 0.25, 0.5729], ["S", "4c", 0.0386, 0.25, 0.9162], ["S", "4c", 0.1886, 0.25, 0.3993], ["S", "8d", 0.1691, 0.5136, 0.652]], "relaxed_in": "r²SCAN+rVV10", "starting_structure": "a guess, made by putting other elements into another crystal's structure, and relaxing or resizing it with learned potentials"}, "ground_state": {"method": "r²SCAN+rVV10", "program": "our DFT code", "energy_above_hull_meV_per_atom": 102, "magnetic_order": "none"}, "notes_on_the_results": {"notes": ["Part of Hf 5d lies far down, among the s bands, which pull its lower mark down to −10.0 eV, and can pull its centre too, which comes out at −2.56 eV, so neither is given as a value.", "The highest energy at which Ba 5p holds most of the states is −11.76 eV, with no empty range between that and the next filled states.", "The remaining notes are on the crystal's structure and ground state.", "Another structure of this formula, one from the Materials Project in space group I4/mmm, lies 100 meV per atom below the crystal."]}, "run_times": {"this_property": ["Our DFT code, r²SCAN+rVV10 single point with density of states, 2 runs (28 atoms, 36 k-points, 240-point k-mesh for the density of states): 53 s to 2.5 min each on 16 vCPUs.", "Of these, the runs added for the analysis of the shells (methods run: r²SCAN+rVV10) used 40 vCPU-minutes.", "Of these, the runs added for the analysis of the band edges (methods run: r²SCAN+rVV10) used 14 vCPU-minutes.", "A calculation may also rest on runs that weren't added for it."]}}